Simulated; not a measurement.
{"formula": "PdSe2", "space_group": "Pbca", "property": "the optical frequencies, with the atoms that move in each", "method": {"name": "lattice dynamics at Γ, starting from the crystal as relaxed in HSE06+D3", "program": "our DFT code", "as_run": ["Our DFT code calculated the vibrations at Γ by perturbation theory in HSE06+D3, for the relaxed crystal. The force constants come from a coarser k-mesh than usual, on which soft polar vibrations come out too soft."], "in_general": "The harmonic frequencies at the zone centre of the primitive cell are calculated in the ground state's own method and magnetic order, for a metal or an insulator. They leave out the longitudinal shift, anharmonicity and the rest of the zone, so they can't show that a crystal is stable. Against 15 or more crystals' measurements, r²SCAN's and HSE06's highest frequency was typically 2 or 3% off, more if soft. Our DFT code gives the force constants, or VASP the forces on displaced atoms, from which our own scripts take them. The scripts impose the crystal's symmetry and the acoustic sum rule, and find the modes."}, "caution": "Some of these results are doubtful; see the notes after them.", "values": {"lowest_optical_vibration_at_Γ_in_cm⁻¹": null, "highest_vibration_at_Γ_without_the_longitudinal_shift_in_cm⁻¹": null}, "structure": {"cell": {"a": 5.7, "b": 5.817, "c": 7.551}, "sites": [["Pd", "4a", 0, 0, 0], ["Se", "8c", 0.111, 0.1175, 0.4047]], "relaxed_in": "HSE06+D3", "starting_structure": "a measured one from the Crystallography Open Database"}, "notes_on_the_results": {"notes": ["Our DFT code calculated the vibrations at Γ by perturbation theory in HSE06+D3, for the relaxed crystal. The force constants come from a coarser k-mesh than usual, on which soft polar vibrations come out too soft.", "This tool's values are printed only as calculated, and are too unsure to count as results. It has a soft vibration that may be polar, which may need a finer k-mesh than is used for a cell of this size.", "Optical vibrations at Γ in cm⁻¹, each with the element that has the largest share of its kinetic energy: 23 (58% Se), 32 (59% Se), 59 (76% Pd), 76 (91% Pd), 76 (94% Pd), 105 (96% Se), 108 (96% Se), 119 (69% Pd), 121 (64% Se), 126 (72% Se), 127 (75% Se), 133 (59% Se), 136 (55% Se), 154 (100% Se), 155 (100% Se), 156 (100% Se), 160 (100% Se), 217 (100% Se), 218 (100% Se), 226 (65% Pd), 227 (63% Pd), 233 (100% Se), 237 (100% Se), 239 (66% Pd), 240 (65% Pd), 267 (57% Pd), 272 (56% Pd), 273 (56% Pd), 275 (55% Pd), 279 (100% Se), 280 (100% Se), 290 (100% Se), 291 (100% Se).", "Each element's frequency in cm⁻¹, if one of its atoms moved in every primitive cell, all in step, with the other atoms held, as a root mean square over sites and directions: Pd 173 and Se 195. The root mean square of all the frequencies at Γ, with the three acoustic ones as zero, is 188 cm⁻¹."]}, "run_times": {"this_calculation": ["Our DFT code, HSE06+D3 DFPT Γ-point phonons with their ground state (12 atoms, 3×3×3 k-mesh): 15 min on 16 vCPUs (Intel Xeon)."]}}